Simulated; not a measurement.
{"formula": "Sc13Ni2", "space_group": "P-1", "property": "relaxed structure and formation energy", "method": {"name": "r²SCAN", "program": "dft", "known_error": "On alloys and other crystals with few anions or none in our tests, it missed measured formation enthalpies by 0.05 eV per atom and volumes by 1.5% on average. Its competing phases and elements may have used any of our builds. Put on one zero, their energies agreed within 0.13 meV per atom in nine of ten, but about one magnetic run in fifty ended in another state."}, "notes": ["A learned potential took the relaxation's first steps, and DFT finished it. No distortion of lower symmetry was looked for, except any that an order of spins or orbitals brings, so the crystal may be unstable against one.", "The hull is built from a list of measured and predicted phases of these elements, in the same method. Most of those were relaxed by a learned potential and then loosely by DFT, which in a few left the potential's cell as it was.", "In our tests the cohesive energies of 22 transition metals missed by 0.4 eV per atom on average, and a compound carries its elements' errors in proportion.", "The states at the Fermi level are averaged over about 0.1 eV.", "A label such as Sc1 counts that element's sites, in the structure's order.", "The formation energy is relative to hcp Sc (ferromagnetic in r²SCAN, unlike the real metal; the moments lower that metal by about 40 meV per Sc atom) and ferromagnetic fcc Ni.", "Our list of phases has no other structure of this formula, so none was compared.", "r²SCAN can give a metal moments that are too large, or that the real one lacks, and can choose the wrong order."], "caution": "Some of these results are doubtful; see the notes after them.", "values": {"formation_energy_eV_per_atom": -0.052, "energy_above_hull_meV_per_atom": 85, "cohesive_energy_eV_per_atom": 4.16, "band_gap_eV": 0.0, "states_at_fermi_level_per_eV_per_atom": 0.96, "unenhanced_sommerfeld_coefficient_mJ_per_K2_per_mol_of_atoms": 2.26, "density_g_per_cm3": 3.45, "volume_Å3_per_atom": 22.5, "magnetic_order": "antiferromagnetic", "kind_of_order_is_decided_in_this_method": false, "net_moment_μB_per_formula_unit": 0.0, "dimensions_of_bonding": 3, "is_polar": false, "nearest_neighbours_Å": {"Sc–Ni": 2.57, "Sc–Sc": 3.04}, "neighbours": {"Sc1": "2 Ni at 2.63 Å (180° apart) and 10 Sc at 3.11 to 3.44 Å", "Sc2": "2 Ni at 2.70 and 2.74 Å (111° apart) and 9 Sc at 3.04 to 3.63 Å", "Sc3, Sc5 and Sc6": "1 Ni at 2.71 to 2.82 Å and 11 Sc at 3.04 to 3.68 Å", "Sc4": "13 Sc at 3.13 to 3.91 Å and 1 Ni at 3.52 Å", "Sc7": "2 Ni at 2.57 and 3.05 Å and 11 Sc (10 at 3.12 to 3.39 and 1 at 3.84 Å)", "Ni": "8 Sc at 2.57 to 3.05 Å"}, "lowest_mixture_of_other_formulas": [{"formula": "Sc3Ni", "space_group": "Pnma", "share_of_atoms": 0.533, "formation_energy_eV_per_atom": -0.257, "structure_is_by_analogy": true}, {"formula": "Sc", "share_of_atoms": 0.467}], "energy_above_that_mixture_meV_per_atom": 85}, "structure": {"cell": {"a": 6.089, "b": 7.562, "c": 8.319, "alpha": 63.94, "beta": 80.16, "gamma": 80.91}, "sites": [["Sc", "1a", 0, 0, 0], ["Sc", "2i", 0.0302, 0.2059, 0.3412], ["Sc", "2i", 0.1837, 0.6414, 0.3594], ["Sc", "2i", 0.2461, 0.5859, 0.0011], ["Sc", "2i", 0.2835, 0.353, 0.7651], ["Sc", "2i", 0.4443, 0.0582, 0.1565], ["Sc", "2i", 0.4899, 0.7676, 0.5694], ["Ni", "2i", 0.185, 0.0743, 0.6691]], "relaxed_in": "r²SCAN", "before_relaxation": {"source": "a calculated one from the Alexandria database", "space_group": "P-1", "cell": {"a": 6.07, "b": 7.537, "c": 8.321, "alpha": 64.13, "beta": 80.98, "gamma": 81.1}, "sites": [["Sc", "1a", 0, 0, 0], ["Sc", "2i", 0.0287, 0.2083, 0.3384], ["Sc", "2i", 0.1824, 0.6405, 0.3618], ["Sc", "2i", 0.2437, 0.5821, 0.0066], ["Sc", "2i", 0.2834, 0.3554, 0.7662], ["Sc", "2i", 0.4465, 0.0596, 0.1557], ["Sc", "2i", 0.4896, 0.7638, 0.572], ["Ni", "2i", 0.1855, 0.0775, 0.6672]]}}, "notes_on_the_results": {"notes": ["The magnetic order is undecided, since the lowest states are too close to rank with confidence."]}, "run_times": {"relaxation_and_ground_state": ["The learned potential PET-OMat, first guess at the structure, which DFT may not use (15 atoms): 11 s on 4 vCPUs (AMD EPYC).", "r²SCAN single point, 48 runs: from 14 s (15 atoms, 96 k-points, light settings) to 3.8 min (30 atoms, 144 k-points, spin-polarised) on 16 vCPUs, summing to 82 min.", "r²SCAN relaxation, 3 runs (spin-polarised): from 2.5 min (15 atoms, 120 k-points, 7 steps) to 3.7 min (15 atoms, 120 k-points, 6 steps) on 16 vCPUs (Intel Xeon), summing to 9.2 min.", "r²SCAN single point with band energies (30 atoms, 144 k-points, bands at 245 k-points, spin-polarised): 7.9 min on 16 vCPUs (Intel Xeon).", "Together these used 27 vCPU-hours."]}}